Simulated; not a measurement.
{"formula": "Si3N4", "space_group": "P31c", "property": "point defect", "of": {"defect": "Sb on Si's site", "site": ["Si", "6c", 0.082, 0.5125, 0]}, "method": {"name": "r²SCAN supercell at one k-point, searched from several starting structures in PBEsol, corrected for its size, and set against HSE06's band edges, with the energies of the states that are stable or nearly so from a larger supercell of 168 atoms", "program": "VASP 6.6.1, with our DFT code for the band edges and the permittivity, and pydefect 0.10.1 for the correction", "known_error": "Twenty donors' levels were 0.15 eV from measured ones on average, but the seven deeper than 0.1 eV were 0.4 off and the worst 1.4; formation energies were 0.5 eV off for Schottky and Frenkel pairs, nearly all in halides, and a like calculation of neutral oxygen vacancies was 0.8 eV off; those tests had no larger supercell."}, "notes": ["N₂ is taken as no richer than at 1000 K and 1 bar, and all else is at 0 K.", "The remaining notes are on the crystal's structure and ground state.", "The gap in r²SCAN is typically 20 to 30% too narrow, by our tests."], "caution": "Some of these results are doubtful; see the notes after them.", "values": {"host_band_gap_eV": 6.13, "stable_charges": [1, -1, -2, -3], "transition_levels": [{"charges": "+1/-1", "above_valence_band_eV": 3.13, "below_conduction_band_eV": 3.01}, {"charges": "-1/-2", "above_valence_band_eV": 5.46, "below_conduction_band_eV": 0.67}, {"charges": "-2/-3", "above_valence_band_eV": 6.0, "below_conduction_band_eV": 0.14}], "formation_energy_with_fermi_level_at_valence_band_top_eV": {"+1": 1.92, "0": 5.43, "-1": 8.17, "-2": 13.64, "-3": 19.63}, "formation_energy_with_fermi_level_in_mid_gap_eV": 4.98, "growth_for_these_energies": {"favours_the_defect": "most", "chemical_potentials_from_elements_at_0_K_eV": {"Sb": 0.0, "Si": -1.61}, "in_equilibrium_with": ["N₂ gas at 1000 K and 1 bar", "elemental Sb"]}, "unpaired_electrons": {"+1": 0, "-1": 0, "-2": 1, "-3": 0}, "capture_of_a_carrier": {"charge_before": 0, "captures": "electron", "zero_phonon_line_eV": 3.39, "relaxation_energy_eV": 1.96, "mean_phonon_energy_meV": 59, "huang_rhys_factor": null, "classical_barrier_to_nonradiative_capture_eV": 0.26, "emission_peak_if_radiative_eV": 1.43, "emission_width_at_300_K_eV": 0.89}}, "structure": {"cell": {"a": 7.752, "c": 5.62}, "sites": [["Si", "6c", 0.082, 0.5125, 0], ["Si", "6c", 0.0863, 0.8329, 0.2921], ["N", "2a", 0, 0, 0.2927], ["N", "2b", "1/3", "2/3", 0.9444], ["N", "6c", 0.0034, 0.6852, 0.0386], ["N", "6c", 0.0455, 0.3902, 0.2727]], "relaxed_in": "r²SCAN", "starting_structure": "a calculated one from the Materials Project"}, "ground_state": {"method": "r²SCAN", "program": "our DFT code", "energy_above_hull_meV_per_atom": 0, "magnetic_order": "none"}, "notes_on_the_results": {"notes": ["Charges from +1 to −3 were calculated, in a supercell of 84 atoms whose images lie 9.6 Å apart. There, at one mean-value k-point, away from Γ, VASP relaxed 57 defect structures with PBEsol, and then, with r²SCAN, the best at each charge that the defect held. A relaxation stops, often at its first step in the second functional, once it is predicted to gain under 4 meV more in the first or 8 meV in the second, and that gain is counted. One that runs out of steps may have up to 50 meV left. The size correction (after Kumagai and Oba) uses a static permittivity of 7.6 to 7.8 by axis. Each of two sites of Si had its own search through the charges. The numbers here are for the site Si1, on which the defect costs least in r²SCAN, to within 0.05 eV, at a charge of −1.", "Aligned by the mean electrostatic potential, HSE06's valence-band top lies 0.70 eV below r²SCAN's, and its conduction-band bottom 0.10 eV above r²SCAN's, whose gap is 5.33 eV with the supercell's settings. Unless it is said below, a deep level stays put while those edges move, so its depth changes by that edge's shift.", "With r²SCAN, VASP also relaxed the states that are stable or nearly so in a larger supercell, of 168 atoms whose images lie 13.4 Å apart, and corrected them likewise. That changed their energies by −0.01 eV at +1, −0.03 eV at 0, −0.03 eV at −1, −0.10 eV at −2 and −0.02 eV at −3. The results include those changes, while the structures, the relaxation that follows a capture and any other state's energy are the first cell's. Counting from the valence-band top, the first cell alone gave (+1/−1) at 3.14 eV; (−1/−2) at 5.53 eV; (−2/−3) at 5.91 eV.", "The level (+1/−1) takes more than one electron at once (negative U), and there the charge 0 lies 0.38 eV higher.", "At a charge of +1, it has 4 N at 1.93 to 1.96 Å, where Si had 4 N at 1.74 Å. At a charge of −1, it has 3 N at 2.06 to 2.09 Å, where Si had 4 N at 1.74 Å (of which 1 N is now 3.53 Å away), and lies 1.7 Å off the site. At a charge of −2, with one unpaired electron and 44% of the atoms' spin on one Sb, it has 3 N at 2.06 to 2.31 Å, where Si had 4 N at 1.74 Å (of which 1 N is now 3.53 Å away), and lies 1.7 Å off the site. At a charge of −3, it has 3 N at 2.06 to 2.16 Å, where Si had 4 N at 1.74 Å (of which 1 N is now 2.70 Å away), and lies 0.5 Å off the site, and one N atom has moved 1.6 Å away from the defect's site.", "At a charge of 0 the defect can capture an electron from the conduction-band bottom, which frees 3.39 eV. The atoms then move, by 15.3 amu^½ Å in mass-weighted distance, and give 1.96 eV to phonons, so the emission peaks at 1.43 eV. Of that relaxation, 0.18 eV is the correction for the cell's size, mostly for the ions' polarisation beyond it. The motion and its forces are only those within the cell. By the forces that set off that motion, the phonons' mean energy is 59 meV, and so the Huang–Rhys factor is 33. That makes the band 0.80 eV wide at half its height in the cold, and 0.89 eV at 300 K. The two states' parabolas cross 0.26 eV up, which is the classical barrier to capture without light. Any error in HSE06's gap passes into these energies. This capture is at the level (0/−1), 2.74 eV above the valence-band top and 3.39 eV below the conduction-band bottom. That isn't among the levels above, since the state at a charge of 0 misses being stable by 0.38 eV where it comes nearest. In that state, with one unpaired electron and 91% of the atoms' spin on one Sb and three N, it has 4 N at 2.03 Å, where Si had 4 N at 1.74 Å, and lies 0.3 Å off the site. Stiff modes rule the phonons' mean energy, and far softer ones the atoms' motion, so that Huang–Rhys factor can't be trusted. The electron is taken from its band's edge, though by this method it first traps itself in this crystal, by 0.36 eV, which would lower the zero-phonon line by as much. In our tests in GaN, this method's emission peaks were 0.15 to 0.9 eV too low.", "That near the conduction-band bottom, and at so high a charge, (−2/−3) may not lie in the gap at all, given the error of the correction for the cell's size.", "The levels on the other site are only for information, and are from r²SCAN's energies in the first supercell, counted from HSE06's valence-band top. On Si2 it costs 0.41 eV more in mid-gap, and has (+1/0) at 3.48 eV; (0/−1) at 3.74 eV; (−1/−3) at 5.09 eV.", "By this method, the last electron at a charge of −3 is bound hardly more deeply, if at all, than one that traps itself in the perfect crystal, which gains 0.36 eV with its self-interaction avoided. So it may belong or pass to the host, and that charge may not be stable. Only the nearest neighbours are listed, so longer bonds may be left out. An element's sites are numbered in the order in which the structure lists them. HSE06 often makes so wide a gap too narrow, by a few tenths of an eV or, in the widest, by over 2 eV, so levels may lie further from one edge or both than is given, and one just inside the true gap may be missed. The edges' error also passes into the formation energies of charged states, and of those with a shallow or localised carrier.", "Another form of this crystal is 3 meV per atom lower, so this one may be unstable to a distortion that this supercell can't hold.", "The functionals r²SCAN and HSE06 agree that this defect can turn positive (a donor level) or negative (an acceptor level), and that it is stable at a charge of +1, −1, −2 and −3. A level counts here however deep it is, and needn't dope the crystal. Of the levels that can be compared, (−2/−3) differs most: r²SCAN and HSE06 put it 98% and 93% of the way up their gaps, and differ by 5% of the gap. These results aren't independent: the hybrid starts from r²SCAN's structures and spins and tries no other charge, and r²SCAN takes HSE06's band edges. The defect wasn't calculated in DD-RSH-CAM.", "Across a series of dopants on Si's site in this crystal, r²SCAN, HSE06 and DD-RSH-CAM mostly agree on the trend of the levels that all three give as values. Among 11 dopants, 38 pairs of those levels have the same charges and lie at least 5% of the gap apart in some functional, and all three put 37 of these pairs in the same order. That leaves out any level that one of them doesn't settle, on which they may agree less. On whether a dopant can turn positive, negative, both or neither anywhere in the gap, they agree for 6 of the 7 whose stable charges all three give."]}, "run_times": {"this_property": ["Our DFT code, r²SCAN single point (28 atoms, 36 k-points): 8 s on 4 vCPUs (AMD EPYC).", "Our DFT code, HSE06 single point with band energies (28 atoms, 24 k-points, bands at 1 k-point): 51 s on 16 vCPUs (AMD EPYC).", "Our DFT code, r²SCAN single point with band energies (28 atoms, 80 k-points, bands at 4 k-points): 10 s on 4 vCPUs (AMD EPYC).", "Our DFT code, r²SCAN DFPT Γ-point phonons, permittivity and Born charges with their ground state (28 atoms, 36 k-points, further k-points of its own for the field's response): 52 s on 16 vCPUs (AMD EPYC).", "pydefect, finite-size charge corrections, 65 runs: 2 to 4 s each on 4 vCPUs (AMD EPYC), summing to 2.6 min.", "Its runs, timed or not, include those on the perfect crystal, and any on an element, but not those behind its hull of competing phases."]}}